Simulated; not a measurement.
{"formula": "Ba2Sr3Ge4", "space_group": "P2_1/c", "property": "Bader charges", "method": {"name": "r²SCAN, with Bader's analysis of the density", "program": "our DFT code", "known_error": "In our tests on over 100 crystals, our DFT code's and VASP's mean charges of an element differed by 0.01 e in the median, and by about 0.3 e at most, in perchlorates, where our DFT code's match a calculation with all the electrons."}, "notes": ["Sites are numbered by element in the order of the structure's list, and are given only where an element's atoms differ by 0.05 e or more.", "A Bader charge is not an oxidation state: in a salt it's usually smaller, and in an alloy it also counts how the atoms share the space.", "Our own script averages the atoms' charges, and gives any maximum of the density on a bond between two like atoms of a non-metal or metalloid to those atoms.", "Electrons between the atoms, as in an electride, count as an atom's unless the density has a maximum there."], "caution": "The crystal's structure or ground state is in some doubt; see the notes after the results.", "values": {"mean_charges_e": {"Ba": 1.17, "Sr": 1.3, "Ge": -1.57}, "charges_of_unlike_sites_e": {"Ge1": -1.61, "Ge2": -1.52}, "mean_basin_volumes_Å3": {"Ba": 31.9, "Sr": 22.2, "Ge": 41.8}}, "structure": {"cell": {"a": 8.755, "b": 8.502, "c": 8.243, "beta": 103.89}, "sites": [["Ba", "4e", 0.2984, 0.1778, 0.4041], ["Sr", "2a", 0, 0, 0], ["Sr", "4e", 0.2591, 0.6781, 0.244], ["Ge", "4e", 0.0021, 0.6072, 0.8926], ["Ge", "4e", 0.4241, 0.5272, 0.6066]], "relaxed_in": "r²SCAN", "starting_structure": "a calculated one from the Alexandria database"}, "ground_state": {"method": "r²SCAN", "program": "our DFT code", "energy_above_hull_meV_per_atom": 17, "magnetic_order": "ferromagnetic", "kind_of_order_is_decided_in_this_method": false}, "notes_on_the_results": {"notes": ["The remaining notes are on the crystal's structure and ground state.", "The magnetic order is undecided, since a rougher run with opposed spins, which are slight within the atomic spheres, ended near or below parallel spins and wasn't followed up. DFT often gives a metal weak moments that the real one lacks, so this one's may not be real."]}, "run_times": {"this_property": ["Our DFT code, r²SCAN single point with Bader charges (18 atoms, 150 k-points, spin-polarised): 1.9 min on 16 vCPUs (AMD EPYC)."]}}